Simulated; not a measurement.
{"formula": "AgCrF4", "space_group": "Pmna", "property": "magnetic ground state among collinear orders", "method": {"name": "r²SCAN+U (U = 1 eV on Cr)", "program": "dft", "known_error": "On oxides and halides with a U in our tests, it told rightly whether a magnet has a net moment or is an antiferromagnet in 158 of 184, missed measured ordered moments by 0.3 μB on average, and gave an order to 10 of 11 that really have none. Its competing phases and elements may have used any of our builds. Put on one zero, their energies agreed within 0.13 meV per atom in nine of ten, but about one magnetic run in fifty ended in another state."}, "notes": ["The moments are spins alone, and a site's is that within a sphere whose radius is about 0.4 of its atom's shortest bond.", "In our tests on five chlorides and bromides, the gap in r²SCAN with a U was up to 1.5 eV too narrow. We have tested no fluoride, whose gap may be several eV too narrow."], "caution": "Some of these results are doubtful; see the notes after them.", "structure": {"cell": {"a": 5.291, "b": 5.898, "c": 5.066}, "sites": [["Ag", "2a", 0, 0, 0], ["Cr", "2c", 0.5, 0.5, 0], ["F", "4g", 0.25, 0.3963, 0.25], ["F", "4h", 0, 0.2053, 0.638]], "relaxed_in": "r²SCAN+U (U = 1 eV on Cr)", "starting_structure": "a calculated one from the Open Quantum Materials Database"}, "values": {"magnetic_order": "antiferromagnetic", "kind_of_order_is_decided_in_this_method": true, "net_moment_μB_per_formula_unit": 0.0, "site_moments_μB": {"Cr": [2.37, -2.37]}, "list_of_orders": [{"order": "the ground state's order (spins opposed in all of the Cr–Cr pairs at 3.66 Å, none at 5.29 Å and none at 5.90 Å)", "energy_meV_per_magnetic_atom": -6.1}, {"order": "spins opposed in all of the Cr–Cr pairs at 3.66 Å, none at 5.29 Å and all at 5.90 Å", "energy_meV_per_magnetic_atom": -6.1}, {"order": "spins opposed in half of the Cr–Cr pairs at 3.66 Å, all at 5.29 Å and none at 5.90 Å", "energy_meV_per_magnetic_atom": -3.2}, {"order": "spins opposed in half of the Cr–Cr pairs at 3.66 Å, all at 5.29 Å and all at 5.90 Å", "energy_meV_per_magnetic_atom": -3.1}, {"order": "parallel spins", "energy_meV_per_magnetic_atom": 0}]}, "ground_state": {"method": "r²SCAN+U", "program": "dft", "energy_above_hull_meV_per_atom": 31}, "notes_on_the_results": {"notes": ["By their coarse meshes of k-points, the list's energies can be several meV off.", "Spins are opposed in all of the Cr–Cr pairs at 3.66 Å and in none at 5.07 Å. The spins form alternating (100) layers, 2.6 Å apart. The pairs that F bridges at over 140° are Cr–F–Cr at 3.66 Å (143°), all opposed.", "This is the lowest state found from 11 collinear starts. The list's distances and energies, per Cr, are from rougher runs with fewer k-points, on the structure relaxed from parallel spins. With the full k-points, and relaxed only where that promised a gain, this state lies 6.1 meV per Cr below parallel spins. Relaxing this order promised next to no gain, so its structure is the one to which the parallel start relaxed. The list leaves out further states, from −2.9 up."]}}